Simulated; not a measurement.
{"film": "amorphous Y₂O₃", "guest": "Ag", "method": "Plane-wave PAW DFT in our DFT code, at Γ, in fixed periodic cells with one added atom of the guest. Many starts were proposed by a learned potential, and r²SCAN found every structure here, with a cutoff of 330 eV, coarse grids and a held total spin. Energies are single points at those structures, with a free spin and the program's search for lower electronic states, in r²SCAN, r²SCAN+rVV10 and PBEsol at 570 eV, and in HSE06 and DD-PBE0 at 510 eV. (The cutoffs are smooth, and the program's warnings quote their upper ends, 10% higher.) Another method may prefer another site, spin or path than r²SCAN's. DD-PBE0 is PBE0 with 1/ε∞ of exact exchange, here 0.26. A full shell with a wide gap was tested for a magnetic state only in r²SCAN. There is no spin–orbit coupling, and no thermal or zero-point term. A cell's highest filled and lowest empty Kohn–Sham levels are given where they lie at the guest, shifted for its images, which can put them outside the gap.", "cells": "The film is modelled by 6 periodic cells, with no surface, which were chosen from 12 for a low energy and a wide gap. First the learned potential PET-MAD-S 1.6 quenched them from the melt at a median rate of about 600 K/ps, with springs to keep hot anions from pairing. r²SCAN, in an earlier build of our DFT code, then aged each by keeping whichever of over 100 local disturbances lowered it, and r²SCAN+rVV10 relaxed it to zero stress. This record uses 1 of them. Cell 1 is left out, as its film partly crystallised during the searches.", "check_against_measurements": "We found no measured energy of solution or charge level to check these against. Ten ions' bonds in silica, two silicate glasses and As₂Se₃ were a mean of 3.7% from those in X-ray absorption, and mostly too long, which missed our mark of 3%. The measured ions have compensating charges nearby, which these lack, and six are in a glass of another composition.", "known_errors": "Cells scatter by a median 0.14 eV, and in 10 trials another seed's first search moved the stablest energy by a mean of 0.15 eV (each about 6% of a typical one), and at worst by 0.65 eV. In cells four times as large, 9 energies at charge +1 moved by a mean of 0.02 eV (about 1%), 16 at +2 by 0.10 eV (2%), and 10 at higher charges by 0.25 eV (5%), and at worst by 0.53 eV. About a tenth of charged sites have a potential that is centred away from the guest, and can be further off. VASP's r²SCAN, at the same structures, differed from 21 energies of solution by a mean of 0.04 eV (1.5%). A search twice as hard found a site over 0.1 eV lower for 16 of 81 charges, and ended that much higher for 3. Real films have rarer and deeper sites, and other defects, than a few small cells do, and their density may differ.", "film_alone": {"atoms_in_a_cell": {"O": 63, "Y": 42}, "density_g_per_cm3": 5.19, "r²SCAN_permittivity_at_Γ_as_a_median_of_three_cells": {"static": 17.87, "optical": 3.85}, "gap_at_Γ_eV": {"r²SCAN": 4.22, "r²SCAN+rVV10": 4.15, "PBEsol": 3.64, "HSE06": 5.21, "DD-PBE0": 6.03}}, "definitions": "An energy of solution is that of moving one atom from its own crystal (fcc Ag, relaxed in each semilocal method on a dense mesh), or from the vacuum, to the lowest site found in a cell. Any electrons go to or from the middle of that method's gap. A real contact sets another Fermi level, and each eV higher adds the charge × 1 eV, so a negative energy needn't mean that the metal dissolves. A charge is the whole cell's, and needn't be the guest's oxidation state. Its images are corrected by Kumagai and Oba's scheme. Charges from −1 to +2 were tried. A learned potential relaxed over 100 starts in a cell, in its voids and its bonds, and at each charge r²SCAN relaxed the lowest few and some others. In cell 1 r²SCAN also started from low sites found there for Cu and Rh. In cell 2 r²SCAN also started from low sites found there for Rh and Ru. The guest replaces no atom, so a slow reaction with the film could end lower. A charge has values only if r²SCAN leaves no loose electron, hole or spin in the film in at least half of the cells, though the film's own bonds may take up or give a pair of electrons. A level under 0 or over the gap lies in a band. Two of the film's atoms count as bonded up to 0.33 Å over their covalent radii's sum, unless both are Si, Ge, B or P and they share two or more N, O or C neighbours. A bond is listed as broken or made only if their distance also changes by over 0.5 Å, and a metal's contacts with metals, Si or Ge aren't listed.", "stablest_charge_at_mid-gap": {"r²SCAN": "+1", "r²SCAN+rVV10": "+1", "PBEsol": "+1", "HSE06": "+1", "DD-PBE0": "+1"}, "its_mean_energy_of_solution_eV": {"from_its_crystal": {"r²SCAN": 1.26, "r²SCAN+rVV10": 1.1, "PBEsol": 1.1}, "from_the_free_atom": {"r²SCAN": -1.61, "r²SCAN+rVV10": -2.07, "PBEsol": -1.99, "HSE06": -1.29, "DD-PBE0": -1.35}}, "references'_moments_μB": {"the_free_atom": 1.0}, "mean_charge_levels_over_the_valence_edge_eV": {"r²SCAN": {"+2/+1": 0.45, "+1/−1": 2.69}, "r²SCAN+rVV10": {"+2/+1": 0.46, "+1/−1": 2.67}, "PBEsol": {"+2/+1": 0.21, "+1/−1": 2.4}, "HSE06": {"+2/+1": 0.94, "+1/−1": 3.5}, "DD-PBE0": {"+2/+1": 1.36, "+1/−1": 3.96}}, "methods_agree_on": {"the_stablest_charge": true, "the_sign_from_its_crystal": true, "the_sign_from_the_free_atom": true}, "by_charge": {"−1": {"mean_from_its_crystal_eV": {"r²SCAN": 2.43, "r²SCAN+rVV10": 2.29, "PBEsol": 2.27}, "mean_from_the_free_atom_eV": {"r²SCAN": -0.44, "r²SCAN+rVV10": -0.88, "PBEsol": -0.82, "HSE06": 0.51, "DD-PBE0": 0.53}, "r²SCAN_lowest_sites": {"cell 2": {"from_its_crystal_eV": 2.43, "charge_correction_in_that_eV": 0.1, "film's_bonds_changed": {"broken": {"Y–O": 6}, "made": {"Y–O": 7}}, "neighbours_Å": "O 2.26, Y 2.93, Y 2.95, Y 3.04, Y 3.13", "guest's_Bader_charge_e": -0.52, "cell's_moment_μB": 0, "highest_filled_level": {"over_the_film's_valence_edge_eV": 2.01, "share_on_the_guest": 0.37}, "atoms_within_3.6_Å_of_the_guest_xyz": "O -1.30 0.80 1.66; O 2.13 0.16 1.78; O -2.00 -1.46 -1.31; Y 0.03 -2.38 -1.72; Y -1.90 0.70 -2.15; O -1.07 2.53 -1.11; Y 2.48 -1.69 0.51; Y 0.52 1.73 2.50; Y 1.54 0.49 -2.68; O 2.97 -0.29 -1.19; O 1.54 2.80 0.89; Y -2.35 -2.53 0.72; O 1.23 -3.35 -0.18"}}}, "0": {"mean_from_its_crystal_eV": {"r²SCAN": 2.33, "r²SCAN+rVV10": 2.19, "PBEsol": 2.06}, "mean_from_the_free_atom_eV": {"r²SCAN": -0.55, "r²SCAN+rVV10": -0.99, "PBEsol": -1.03, "HSE06": 0.0, "DD-PBE0": -0.02}, "r²SCAN_lowest_sites": {"cell 2": {"from_its_crystal_eV": 2.33, "film's_bonds_changed": {"broken": {"Y–O": 4}, "made": {"Y–O": 4}}, "neighbours_Å": "O 2.27, O 2.38, Y 2.96, Y 2.96, Y 3.34", "guest's_Bader_charge_e": -0.07, "cell's_moment_μB": 1.0, "guest's_Hirshfeld_moment_μB": 0.35, "highest_filled_level": {"over_the_film's_valence_edge_eV": 2.24, "share_on_the_guest": 0.41}, "lowest_empty_level": {"over_the_film's_valence_edge_eV": 3.23, "share_on_the_guest": 0.38}, "atoms_within_3.6_Å_of_the_guest_xyz": "O -0.37 -1.28 -1.84; O -0.28 -2.01 1.24; O -2.21 1.77 -0.76; O -0.88 1.14 2.57; Y 2.13 2.05 -0.16; Y 0.84 -0.61 2.77; Y -1.55 0.41 -2.60; O -2.90 -1.05 0.37; Y -1.54 -2.68 -0.63; O 2.96 0.28 -1.34; O 2.65 0.93 1.68; Y -2.85 1.09 1.36; Y 1.73 -1.52 -2.50; O 0.49 3.33 0.49"}}}, "+1": {"mean_from_its_crystal_eV": {"r²SCAN": 1.26, "r²SCAN+rVV10": 1.1, "PBEsol": 1.1}, "mean_from_the_free_atom_eV": {"r²SCAN": -1.61, "r²SCAN+rVV10": -2.07, "PBEsol": -1.99, "HSE06": -1.29, "DD-PBE0": -1.35}, "r²SCAN_lowest_sites": {"cell 2": {"from_its_crystal_eV": 1.26, "charge_correction_in_that_eV": 0.08, "film's_bonds_changed": {"broken": {"Y–O": 1}, "made": {"Y–O": 1}}, "neighbours_Å": "O 2.10, O 2.16, O 2.62, O 2.67, Y 3.15", "guest's_Bader_charge_e": 0.48, "cell's_moment_μB": 0, "highest_filled_level": {"over_the_film's_valence_edge_eV": 0.3, "share_on_the_guest": 0.37}, "atoms_within_3.6_Å_of_the_guest_xyz": "O -1.38 0.82 1.36; O 1.60 -0.69 -1.27; O 2.14 0.14 1.49; O -1.68 -1.49 -1.45; O -0.47 1.96 -2.02; Y 0.45 1.74 2.31; Y 0.37 -2.39 -1.92; Y -2.04 0.54 -2.34; O 1.47 2.78 0.70; Y 1.28 0.71 -3.00; Y 2.86 -1.70 0.30; Y -2.32 -2.51 0.49"}}}, "+2": {"mean_from_its_crystal_eV": {"r²SCAN": 2.92, "r²SCAN+rVV10": 2.72, "PBEsol": 2.71}, "mean_from_the_free_atom_eV": {"r²SCAN": 0.05, "r²SCAN+rVV10": -0.45, "PBEsol": -0.38, "HSE06": 0.38, "DD-PBE0": 0.3}, "r²SCAN_lowest_sites": {"cell 2": {"from_its_crystal_eV": 2.92, "charge_correction_in_that_eV": 0.32, "film's_bonds_changed": {"broken": {"Y–O": 1}, "made": {"Y–O": 1}}, "neighbours_Å": "O 2.08, O 2.11, O 2.25, O 2.36", "guest's_Bader_charge_e": 0.81, "cell's_moment_μB": 1.0, "guest's_Hirshfeld_moment_μB": 0.37, "highest_filled_level": {"over_the_film's_valence_edge_eV": -0.21, "share_on_the_guest": 0.31}, "lowest_empty_level": {"over_the_film's_valence_edge_eV": 0.69, "share_on_the_guest": 0.38}, "atoms_within_3.6_Å_of_the_guest_xyz": "O -1.45 0.84 1.25; O 1.52 -0.54 -1.35; O 1.83 0.22 1.30; O -1.56 -1.17 -1.33; O -0.57 2.05 -2.01; Y 0.28 1.92 2.22; Y 0.31 -2.28 -2.05; O 1.36 2.89 0.59; Y 2.83 -1.60 0.19; Y -2.15 0.71 -2.42; Y -2.43 -2.35 0.42; Y 1.16 0.86 -3.10; O -0.85 -3.00 1.64; O 1.37 -3.27 -0.42"}}}}, "doubts": ["Some of these results are doubtful; see the notes after them."], "notes_on_the_results": {"doubts": ["At charge 0 in cell 2, the film ends 0.11 eV lower in r²SCAN once the guest is taken out again, and that gain isn't counted."]}, "run_times": ["the guest's starting places, by geometry alone: 6 s on 4 vCPUs (AMD EPYC).", "relaxations with a learned potential, and not DFT, 8 runs (106 atoms): 3 to 19 s each on one shared H100.", "relaxations at each charge, in r²SCAN at the searches' cutoff, in our DFT code (106 atoms): 101 s on one H100.", "relaxations at each charge, in r²SCAN at the searches' cutoff, in our DFT code, 4 runs (106 atoms): 335 to 653 s each on 4 vCPUs (AMD EPYC).", "relaxations of the film with the guest taken out, in r²SCAN at the searches' cutoff, in our DFT code, 2 runs (105 atoms): 293 to 440 s each on 4 vCPUs (AMD EPYC).", "single points in r²SCAN, with the search for lower states, in our DFT code, 2 runs (105 atoms): 170 to 346 s each on 8 vCPUs (AMD EPYC 9755).", "single points in r²SCAN, then r²SCAN+rVV10, then PBEsol, with the search for lower states, in our DFT code, 5 runs (105 to 106 atoms): 120 to 317 s each on 8 vCPUs (AMD EPYC, AMD EPYC 9755).", "single points in HSE06, then DD-PBE0, with the search for lower states, in our DFT code (105 atoms): 14 s on one H200.", "single points in HSE06, then DD-PBE0, with the search for lower states, in our DFT code, 4 runs (106 atoms): 15 to 36 s each on one H100.", "the free atom in r²SCAN, in our DFT code (1 atoms): 19 s on 8 vCPUs (AMD EPYC).", "the free atom in r²SCAN+rVV10, in our DFT code (1 atoms): 20 s on 8 vCPUs (AMD EPYC).", "the free atom in PBEsol, in our DFT code (1 atoms): 10 s on 8 vCPUs (AMD EPYC).", "the free atom in HSE06, in our DFT code (1 atoms): 25 s on 8 vCPUs (AMD EPYC).", "the free atom in DD-PBE0, in our DFT code (1 atoms): 44 s on 8 vCPUs (Intel Xeon 6975P-C).", "the guest's own crystal, relaxed in r²SCAN, in our DFT code (1 atoms): 9 s on 8 vCPUs (AMD EPYC).", "the guest's own crystal, relaxed in r²SCAN+rVV10, in our DFT code (1 atoms): 10 s on 8 vCPUs (AMD EPYC).", "the guest's own crystal, relaxed in PBEsol, in our DFT code (1 atoms): 7 s on 8 vCPUs (AMD EPYC)."]}